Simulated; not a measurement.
{"material": "amorphous SiO₂/largely crystalline HfO₂ with an oxide layer of 50% B and 50% P", "family": "dipole layers between amorphous silica and largely crystalline hafnia", "design": {"dopant": "P", "codopant": "B", "share": 50}, "added_cations_1e14_per_cm2": {"B": 3.63, "P": 3.63}, "method": "Learned potentials made this structure. NEP89 quenched the two films, and PET-MAD relaxed them, and then, with every mass set to 25 u, melted the middle of the stack at 5000 K, held it at 3200 K for 4.5 ps, cooled it to 1400 K in 9 ps and then to 100 K, and relaxed it. r²SCAN at 500 eV (PAW, Γ point, dipole correction) then relaxed it for up to 12 steps, towards 0.12 eV/Å. Atoms tagged 0 stayed where the potentials put them, and those tagged 2 moved as one body. The undoped stacks' and crystalline oxides' values were calculated beforehand in the DFT code, with the same PAW files. A threshold shift is the vacuum step of a blank, which is the same stack with a layer of HfO₂, less this stack's. In trials with P alone, no chain of bonds joined the silica to the hafnia in 3 of 16 cells. The shift of such a cell is that of two separate faces with the oxide between them, and not of a bonded gate stack.", "check_against_measurements": "This method missed its check: for six elements, differences between mean shifts were 0.32 V off, where 0.25 was allowed and predicting no change gives 0.44. That supports a large change's direction, and not its size. The other quantities are unchecked. No measured shift was compared for B. No measured shift was compared for P.", "limits": "There is no silicon channel, gate metal or fixed charge, and the layer was put at the interface by hand. The potentials have no explicit long-range electrostatics. PET-MAD's energies favour large dipoles more than r²SCAN's do, so it probably exaggerates differences between layers. The slab's free faces can set its gap. The melt's height is fixed by an assumed volume for each oxide, which the added thickness mostly repeats.", "note": "This is one small glass. Its step scatters from glass to glass by 0.6 to 1.2 V, depending on the layer, so only the mean of many is a prediction. A state's shares are as the DFT code divides it among the atoms, and another division would give other shares.", "zero_of_the_shifts": "The blank only adds HfO₂ to HfO₂, which should shift nothing, yet its vacuum step lies 0.26 ± 0.05 V from that of the stack with no layer, for an unknown cause. So the zero of these shifts is unsure by about that much, and those from the blank were mostly more negative than the measured ones.", "threshold_shift_of_all_cells_V": {"mean": -0.343, "standard_error": 0.113, "cells": 126, "mean_from_the_stack_with_no_layer": -0.078}, "r2SCAN": {"vacuum_step_hafnia_less_silica_eV": -2.178, "slab_gap_eV": 3.246, "highest_filled_state_shares": {"O": 0.93, "Si": 0.0, "Hf": 0.02, "B": 0.0, "P": 0.05}, "lowest_empty_state_shares": {"O": 0.4, "Si": 0.0, "Hf": 0.6, "B": 0.0, "P": 0.0}, "threshold_shift_V": 0.756, "largest_force_left_eV_per_angstrom": 0.064, "dopants": {"B": {"effective_coordination_number": 3.22, "oxygen_bond_angstrom": 1.399, "share_of_its_oxygens_on_Si": 0.4, "share_of_its_oxygens_on_Hf": 0.3}, "P": {"effective_coordination_number": 3.93, "oxygen_bond_angstrom": 1.54, "share_of_its_oxygens_on_Si": 0.06, "share_of_its_oxygens_on_Hf": 0.81}}, "Si_O_Si_bridges": 44, "oxygens_on_one_Si": 8, "O_O_bonds": 0}, "structure_from_the_learned_potentials": {"cell_angstrom": [10.5, 10.5, 30.0], "elements": "O O Si O O O O O O Si Si O Si Si Si O O O Si O O O Si O O O Si Si O O Si O O O Si O Si O O Si O O O O O Si O Si O Si Si O O Si Si Si O O O O O Si O O O O Si Si O O O O Hf Hf O Hf O O Hf O Hf O O Hf Hf O Hf O Hf O O O O O O Hf O O O O O Hf O Hf O O Hf Hf O O Hf O O O O O O O O O Hf O O O O Hf O O Hf Hf Hf O O Hf O Hf Hf O O O O O Hf O O B O P O B P O O B O O O O O O B O O O O P P O", "tags": "100001000111110101000100000111101001000111011101100111001001000100101010111212121111222121222211111122111121212122212122121122121111222222221122111111111111111111111111", "positions_angstrom": [[5.113, 4.096, 10.349], [2.27, 1.735, 8.634], [4.449, 5.534, 6.436], [8.019, 7.15, 5.443], [8.524, 3.012, 6.668], [9.927, 6.69, 12.784], [5.318, 6.712, 5.695], [0.569, 9.319, 8.884], [6.514, 10.289, 7.934], [2.849, 0.768, 9.817], [2.734, 7.681, 12.009], [5.929, 8.528, 10.061], [0.704, 6.328, 13.743], [2.005, 0.065, 12.553], [6.81, 8.898, 8.751], [0.548, 4.817, 14.188], [5.598, 1.404, 6.071], [8.334, 9.055, 9.366], [6.651, 0.181, 6.336], [6.735, 7.722, 7.641], [9.37, 0.597, 8.087], [3.556, 0.282, 12.961], [8.494, 4.187, 7.78], [1.124, 5.967, 8.559], [9.398, 8.479, 7.134], [2.342, 7.92, 7.412], [1.857, 1.486, 7.046], [9.9, 4.208, 10.35], [4.291, 1.059, 10.477], [2.14, 6.585, 13.045], [8.38, 3.644, 12.739], [7.057, 4.287, 8.481], [5.379, 5.047, 12.569], [2.818, 5.676, 6.342], [5.484, 4.293, 8.826], [5.688, 6.269, 14.657], [4.62, 2.615, 6.568], [8.17, 0.663, 5.899], [8.886, 5.684, 7.364], [5.743, 8.59, 11.69], [1.788, 8.978, 12.269], [6.697, 7.47, 12.439], [1.88, 10.378, 6.814], [4.262, 8.119, 12.14], [0.96, 4.676, 10.61], [1.331, 6.187, 10.109], [4.791, 5.529, 8.031], [6.476, 6.05, 13.232], [5.91, 10.184, 12.069], [1.972, 9.331, 8.047], [1.638, 6.504, 7.092], [9.577, 3.317, 11.649], [1.223, 0.617, 13.868], [5.606, 3.65, 11.815], [9.27, 1.555, 6.764], [6.573, 7.714, 6.021], [2.697, 6.899, 10.559], [0.367, 1.914, 6.487], [4.869, 4.063, 5.836], [7.136, 3.152, 11.83], [4.868, 2.918, 8.17], [9.285, 6.987, 6.482], [3.149, 9.836, 9.039], [9.028, 5.589, 10.746], [9.59, 3.572, 8.808], [6.321, 9.27, 5.549], [4.749, 0.839, 12.036], [9.541, 9.507, 8.39], [1.783, 0.762, 11.075], [3.066, 2.214, 6.249], [4.9, 2.384, 12.525], [0.346, 6.641, 6.091], [4.858, 4.164, 20.446], [8.615, 4.102, 20.421], [10.067, 0.406, 20.875], [3.118, 0.693, 23.019], [6.793, 0.528, 20.812], [8.368, 9.785, 22.541], [3.127, 6.517, 18.836], [6.617, 7.38, 24.554], [10.305, 3.391, 15.277], [10.244, 5.542, 20.952], [10.285, 3.0, 20.32], [6.713, 1.581, 19.019], [10.118, 5.941, 23.031], [3.114, 4.567, 24.504], [8.372, 3.276, 24.127], [4.27, 4.903, 18.766], [4.87, 8.528, 24.125], [6.301, 5.916, 20.605], [1.37, 7.057, 22.738], [4.867, 1.812, 22.734], [4.869, 7.059, 22.736], [3.116, 9.817, 24.487], [3.09, 5.605, 20.883], [8.306, 9.719, 20.438], [9.119, 4.493, 16.338], [0.139, 1.78, 16.724], [6.71, 3.312, 20.45], [1.321, 9.355, 16.149], [10.117, 7.379, 24.553], [3.118, 5.94, 23.031], [1.771, 7.79, 19.71], [1.437, 4.23, 20.493], [0.922, 10.465, 18.682], [1.321, 5.348, 18.837], [6.617, 5.943, 23.028], [10.206, 1.519, 18.754], [10.122, 2.127, 24.547], [1.958, 2.383, 19.116], [8.368, 8.531, 24.126], [7.836, 5.122, 13.306], [8.373, 4.535, 22.548], [1.372, 1.811, 22.729], [1.364, 9.783, 22.54], [8.423, 2.932, 18.623], [6.62, 9.823, 24.497], [2.418, 7.216, 16.976], [4.874, 9.784, 22.541], [10.123, 4.569, 24.505], [1.15, 9.563, 20.378], [3.118, 2.123, 24.554], [5.928, 4.32, 15.877], [10.48, 7.622, 17.406], [4.864, 4.533, 22.548], [4.868, 3.276, 24.129], [7.223, 8.104, 19.792], [6.619, 4.57, 24.499], [7.542, 4.58, 17.444], [10.353, 6.764, 19.223], [1.785, 0.81, 15.782], [0.66, 7.254, 15.091], [8.367, 7.06, 22.736], [10.12, 0.692, 23.021], [6.618, 2.13, 24.55], [1.368, 8.527, 24.125], [6.618, 0.694, 23.022], [3.121, 7.377, 24.557], [10.118, 9.821, 24.496], [8.37, 1.811, 22.734], [4.816, 7.573, 19.338], [2.843, 0.527, 20.684], [1.371, 3.276, 24.127], [1.368, 4.532, 22.546], [4.54, 2.063, 19.512], [9.796, 6.535, 11.428], [8.91, 2.824, 14.028], [5.245, 0.457, 16.212], [5.767, 0.408, 17.702], [5.354, 3.068, 16.519], [1.142, 7.876, 16.422], [8.472, 0.389, 18.781], [3.104, 3.018, 21.098], [3.217, 3.637, 15.686], [3.646, 0.513, 16.305], [9.903, 8.381, 20.332], [5.714, 9.864, 15.364], [6.568, 6.32, 18.092], [5.678, 1.895, 15.714], [8.744, 5.472, 18.962], [5.066, 5.145, 15.164], [0.194, 7.217, 10.656], [3.745, 4.759, 15.01], [2.032, 2.961, 15.402], [6.157, 3.103, 17.732], [3.109, 1.879, 19.998], [6.233, 6.998, 19.428], [3.953, 3.161, 16.713]]}, "structure_after_r2SCAN": {"cell_angstrom": [10.5, 10.5, 30.0], "elements": "O O Si O O O O O O Si Si O Si Si Si O O O Si O O O Si O O O Si Si O O Si O O O Si O Si O O Si O O O O O Si O Si O Si Si O O Si Si Si O O O O O Si O O O O Si Si O O O O Hf Hf O Hf O O Hf O Hf O O Hf Hf O Hf O Hf O O O O O O Hf O O O O O Hf O Hf O O Hf Hf O O Hf O O O O O O O O O Hf O O O O Hf O O Hf Hf Hf O O Hf O Hf Hf O O O O O Hf O O B O P O B P O O B O O O O O O B O O O O P P O", "tags": "100001000111110101000100000111101001000111011101100111001001000100101010111212121111222121222211111122111121212122212122121122121111222222221122111111111111111111111111", "positions_angstrom": [[5.107, 4.099, 10.349], [2.27, 1.735, 8.634], [4.449, 5.534, 6.436], [8.019, 7.15, 5.443], [8.524, 3.012, 6.668], [9.9, 6.701, 12.734], [5.318, 6.712, 5.695], [0.569, 9.319, 8.884], [6.514, 10.289, 7.934], [2.867, 0.769, 9.805], [2.757, 7.661, 11.994], [5.93, 8.51, 10.06], [0.669, 6.363, 13.698], [2.027, 0.05, 12.52], [6.81, 8.898, 8.751], [0.5, 4.878, 14.224], [5.598, 1.404, 6.071], [8.332, 9.055, 9.367], [6.651, 0.181, 6.336], [6.735, 7.722, 7.641], [9.37, 0.597, 8.087], [3.574, 0.276, 12.94], [8.494, 4.187, 7.78], [1.124, 5.967, 8.559], [9.398, 8.479, 7.134], [2.342, 7.92, 7.412], [1.857, 1.486, 7.046], [9.92, 4.217, 10.33], [4.313, 1.048, 10.468], [2.121, 6.571, 13.017], [8.396, 3.637, 12.7], [7.057, 4.287, 8.481], [5.407, 5.011, 12.576], [2.818, 5.676, 6.342], [5.484, 4.293, 8.826], [5.702, 6.226, 14.651], [4.62, 2.615, 6.568], [8.17, 0.663, 5.899], [8.886, 5.684, 7.364], [5.759, 8.561, 11.688], [1.826, 8.968, 12.234], [6.722, 7.444, 12.434], [1.88, 10.378, 6.814], [4.29, 8.074, 12.158], [0.974, 4.688, 10.611], [1.347, 6.193, 10.1], [4.791, 5.529, 8.031], [6.498, 6.026, 13.226], [5.929, 10.154, 12.07], [1.972, 9.331, 8.047], [1.638, 6.504, 7.092], [9.609, 3.331, 11.636], [1.229, 0.584, 13.837], [5.628, 3.629, 11.792], [9.27, 1.555, 6.764], [6.573, 7.714, 6.021], [2.72, 6.894, 10.542], [0.367, 1.914, 6.487], [4.869, 4.063, 5.836], [7.166, 3.158, 11.768], [4.868, 2.918, 8.17], [9.285, 6.987, 6.482], [3.149, 9.836, 9.039], [9.039, 5.595, 10.696], [9.59, 3.572, 8.808], [6.321, 9.27, 5.549], [4.778, 0.817, 12.02], [9.541, 9.507, 8.39], [1.804, 0.768, 11.062], [3.066, 2.214, 6.249], [4.958, 2.353, 12.518], [0.346, 6.641, 6.091], [4.738, 4.122, 20.348], [8.503, 4.046, 20.333], [9.932, 0.345, 20.804], [2.986, 0.624, 22.931], [6.671, 0.464, 20.737], [8.236, 9.715, 22.453], [2.991, 6.484, 18.738], [6.485, 7.31, 24.466], [10.278, 3.398, 15.241], [10.131, 5.488, 20.863], [10.182, 2.946, 20.244], [6.602, 1.518, 18.942], [9.986, 5.871, 22.943], [2.982, 4.497, 24.416], [8.239, 3.206, 24.039], [4.102, 4.838, 18.675], [4.737, 8.458, 24.037], [6.155, 5.869, 20.512], [1.237, 6.987, 22.65], [4.735, 1.742, 22.646], [4.736, 6.989, 22.648], [2.984, 9.748, 24.399], [2.957, 5.554, 20.789], [8.18, 9.658, 20.346], [9.063, 4.456, 16.318], [0.086, 1.786, 16.682], [6.593, 3.272, 20.361], [1.215, 9.39, 16.174], [9.984, 7.309, 24.465], [2.986, 5.87, 22.943], [1.642, 7.734, 19.635], [1.324, 4.187, 20.399], [0.806, 10.426, 18.624], [1.189, 5.307, 18.739], [6.485, 5.874, 22.94], [10.089, 1.478, 18.672], [9.99, 2.057, 24.459], [1.864, 2.341, 19.025], [8.236, 8.461, 24.038], [7.864, 5.11, 13.283], [8.241, 4.466, 22.46], [1.24, 1.741, 22.641], [1.232, 9.713, 22.452], [8.324, 2.879, 18.56], [6.488, 9.753, 24.409], [2.299, 7.212, 16.898], [4.742, 9.714, 22.453], [9.991, 4.499, 24.417], [1.017, 9.507, 20.299], [2.986, 2.054, 24.466], [5.909, 4.201, 15.751], [10.361, 7.589, 17.317], [4.732, 4.463, 22.46], [4.736, 3.206, 24.041], [7.1, 8.041, 19.686], [6.487, 4.5, 24.411], [7.451, 4.522, 17.355], [10.215, 6.713, 19.124], [1.738, 0.803, 15.737], [0.594, 7.368, 14.984], [8.235, 6.99, 22.648], [9.988, 0.622, 22.933], [6.486, 2.06, 24.462], [1.236, 8.457, 24.037], [6.486, 0.624, 22.934], [2.989, 7.307, 24.469], [9.986, 9.751, 24.408], [8.238, 1.741, 22.646], [4.686, 7.522, 19.244], [2.716, 0.484, 20.605], [1.239, 3.206, 24.039], [1.236, 4.462, 22.458], [4.429, 2.003, 19.449], [9.793, 6.55, 11.378], [8.907, 2.806, 13.993], [5.184, 0.349, 16.143], [5.666, 0.328, 17.647], [5.316, 2.965, 16.409], [1.031, 7.901, 16.359], [8.36, 0.331, 18.705], [2.98, 2.968, 21.026], [3.183, 3.608, 15.598], [3.594, 0.429, 16.209], [9.778, 8.333, 20.231], [5.674, 9.747, 15.323], [6.426, 6.243, 18.001], [5.643, 1.775, 15.637], [8.612, 5.429, 18.891], [5.056, 5.086, 15.095], [0.208, 7.227, 10.629], [3.721, 4.742, 14.955], [1.983, 2.958, 15.327], [6.079, 3.024, 17.646], [2.997, 1.834, 19.926], [6.101, 6.941, 19.325], [3.919, 3.074, 16.594]]}, "run_times": ["melt and quench of 2 cells with the learned potential PET-MAD, 64 runs (168 atoms): 2,124 to 6,098 s each on 4 vCPUs (AMD EPYC, Intel Xeon).", "r²SCAN relaxation, 128 runs (168 atoms): 118 to 1,279 s each on 16 vCPUs (AMD EPYC, Intel Xeon).", "HSE06 single point, 4 runs (168 atoms): 417 to 1,063 s each on 16 vCPUs (AMD EPYC, Intel Xeon)."]}